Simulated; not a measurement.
{"formula": "La2Pd3AuSb4", "space_group": "P-4m2", "property": "Mössbauer parameters", "of": {"nucleus": "197Au"}, "method": {"name": "r²SCAN", "program": "dft", "known_error": "Those of linear gold(I) were 11 to 38% too small, and those of square-planar gold(III) up to 1.9 mm/s off, most of all where the measured one is near zero."}, "notes": ["Spin–orbit coupling is left out, which can move the gradients at and beside Au and Sb. In our tests it moved some heavy elements' by next to nothing, and Bi's in Bi₂Se₃ by over half."], "structure": {"cell": {"a": 4.714, "c": 10.535}, "sites": [["La", "2g", 0, 0.5, 0.2439], ["Pd", "1a", 0, 0, 0], ["Pd", "2g", 0, 0.5, 0.6204], ["Au", "1b", 0.5, 0.5, 0], ["Sb", "1c", 0.5, 0.5, 0.5], ["Sb", "1d", 0, 0, 0.5], ["Sb", "2g", 0, 0.5, 0.8672]], "relaxed_in": "r²SCAN", "starting_structure": "a calculated one from the Alexandria database"}, "values": {"sites": {"Au": {"isomer_shift_mm_per_s": null, "quadrupole_splitting_mm_per_s": -0.67, "Vzz_1e21_V_per_m2": -6.35, "asymmetry": 0, "Vzz_axis": "along c"}}}, "ground_state": {"method": "r²SCAN", "program": "dft", "energy_above_hull_meV_per_atom": 36, "magnetic_order": "none"}, "notes_on_the_results": {"notes": ["The parameters are for atoms at rest. Velocities are for the γ ray of 77.3 keV. The splitting has the sign of eQVzz, for the ground level's tabulated quadrupole moment Q of +547 mb (Stone, IAEA, INDC(NDS)-0833, 2021).", "At Au the isomer shift comes out as +1.79 mm/s.", "By Löwdin's projections in the DFT code, Au's d orbitals hold 9.65 electrons, and dxy + dx²−y² − (dxz + dyz)/2 − dz² is +0.01, with z along the axis of Vzz. These counts move charge from anions to cations, so they compare only between sites with like neighbours, and to about 0.03 electron. A positive imbalance makes Vzz more positive, but uneven p orbitals, which aren't counted, often outweigh it.", "The isomer shift is against a source in Pt, from the density at the nucleus by a straight line that is fitted to the measured shifts of 12 sites. It misses those by nearly a fifth of their range, so the shift isn't given as a value."]}, "run_times": {"this_property": ["r²SCAN single point with electric field gradients (10 atoms, 1,690 k-points): 2.3 min on 4 vCPUs (Intel Xeon).", "r²SCAN single point with electric field gradients on a coarser k-mesh as a check (10 atoms, 784 k-points): 54 s on 4 vCPUs (Intel Xeon).", "r²SCAN single point (10 atoms, 384 k-points): 60 s on 4 vCPUs (Intel Xeon).", "Together these used 17 vCPU-minutes."]}}